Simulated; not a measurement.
{"formula": "MgMn3TiO8", "space_group": "Cm", "property": "refractive index and optical absorption", "method": {"name": "r²SCAN+U by independent particles, moved to HSE06's gap, without excitons, local fields, phonons or spin–orbit coupling", "program": "dft", "known_error": "We have no test on magnets, and in our tests on 54 other crystals with direct gaps over 1.2 eV, it missed the refractive index measured below the gap by 3% on average."}, "notes": ["In a magnet one shift for all transitions is crude, and those within an ion's own shell, which colour many such crystals, are missing. Its magnetic order, with its orbitals, has less symmetry than the given structure, and so adds to any difference between polarisations. Domains, or warmth, would average that part out.", "The onsets share the error of HSE06's gap. In our tests on 44 magnetic insulators of 3d metals, HSE06 missed the measured gap, mostly an edge of absorption, by 0.7 eV on average, and was usually too wide.", "The remaining notes are on the crystal's structure and ground state.", "In our tests on oxides, the gap in r²SCAN with a U missed measured ones by 0.5 eV on average, and was about as often too wide as too narrow.", "r²SCAN+U can choose the wrong magnetic order, or give one to a crystal that really has none."], "caution": "The crystal's structure or ground state is in some doubt; see the notes after the results.", "values": {"refractive_index_at_long_wavelengths": 2.17, "electronic_permittivity": 4.7, "refractive_index_at_589_nm": 2.28, "refractive_index_at_589_nm_by_polarisation": {"nearly perpendicular to the bc plane": 2.16, "along b": 2.3, "at 7° from c": 2.37}, "birefringence_at_long_wavelengths": 0.2, "birefringence_at_589_nm": 0.213, "abbe_number": null, "onset_of_direct_absorption_at_1_per_μm_eV": 2.69, "onset_above_band_gap_eV": 0.12, "onset_of_direct_absorption_at_10_per_μm_eV": 4.16, "direct_absorption_at_589_nm_per_μm": 0, "efficiency_of_an_ideal_solar_cell_0.5_μm_thick_by_direct_absorption_percent": 8.1}, "structure": {"cell": {"a": 10.506, "b": 5.764, "c": 5.779, "beta": 122.88}, "sites": [["Mg", "2a", 0, 0, 0], ["Mn", "2a", 0.366, 0, 0.6158], ["Mn", "4b", 0.1149, 0.2548, 0.618], ["Ti", "2a", 0.3658, 0, 0.1318], ["O", "2a", 0.1336, 0, 0.8582], ["O", "2a", 0.1399, 0, 0.4154], ["O", "2a", 0.5802, 0, 0.8067], ["O", "2a", 0.5901, 0, 0.377], ["O", "4b", 0.3641, 0.2175, 0.374], ["O", "4b", 0.3656, 0.2255, 0.8669]], "relaxed_in": "r²SCAN+U (U = 1.7 eV on Mn and 1.4 eV on Ti)", "starting_structure": "a calculated one from the Materials Project"}, "ground_state": {"method": "r²SCAN+U", "program": "dft", "energy_above_hull_meV_per_atom": 92, "magnetic_order": "antiferromagnetic"}, "notes_on_the_results": {"notes": ["Every transition is moved up by 1.27 eV, which makes the least direct gap 2.68 eV, as in HSE06. The band gap in HSE06 is 2.57 eV, and without phonons nothing is absorbed between the two.", "The transition across r²SCAN+U's least direct gap is weak: its Kane energy 2|p|²/m is 0.01 eV, as a mean over polarisations. No transition at that point up to 3.0 eV higher has a mean Kane energy of 1 eV.", "The polarisations' onsets lie close together: their spread, from where one reaches 1 per μm to where all do, is 0.04 eV.", "Up to 10 eV, the mean ε₂, smoothed by 0.1 eV, has peaks of 1.0 at 3.0 eV, 5.2 at 6.5 eV and 5.9 at 8.3 eV.", "The mean index rises by 0.1327 from 656 to 486 nm, for an Abbe number of 9.6, which doesn't count, since the crystal absorbs at or near those wavelengths.", "Sunlight (AM1.5G) offers 5.4 mA/cm² above the band gap of 2.57 eV, of which a film 500 nm thick on a mirror, with no reflection at its front, absorbs 3.9 by direct transitions. With only the radiative loss of a perfect absorber with that gap, a film's efficiency would be 8.1%.", "The remaining notes are on the crystal's structure and ground state.", "In rougher runs, whose k-points may differ, another magnetic order lies level with the one that is given, and has a gap in r²SCAN+U that is about 0.4 eV narrower.", "In its magnetic order, a distortion shifts atoms by up to 0.02 Å, which is averaged out in the structure that is given."]}, "run_times": {"this_property": ["HSE06 single point with band energies (26 atoms, 24 k-points, bands at 5 k-points, spin-polarised): 90 s on 16 vCPUs (AMD EPYC).", "r²SCAN+U single point with independent-particle optics (26 atoms, 147 k-points, 224 bands, k·p interpolation between the k-points, spin-polarised): 4.4 min on 16 vCPUs (AMD EPYC).", "r²SCAN+U single point with independent-particle optics (26 atoms, 147 k-points, 1 k-point for the optics, 73 empty bands, spin-polarised): 3.1 min on 16 vCPUs (AMD EPYC).", "Together these used 2.4 vCPU-hours."]}}